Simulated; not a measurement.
{"formula": "Sr2TeF2", "space_group": "I4/mmm", "property": "Seebeck coefficient against doping and temperature", "of": {"carriers": "electrons"}, "method": {"name": "Boltzmann equation at a constant relaxation time, on r²SCAN's bands with spin–orbit coupling", "program": "The DFT code and BoltzTraP2 26.3.1", "known_error": "In our only tests with gaps over 1 eV in r²SCAN, on three oxides and TiCoSb, whose gaps reach 2.2 eV, it fell short of all 14 measured coefficients, typically by a third."}, "notes": ["BoltzTraP2 interpolated the bands from 405 k-points that symmetry leaves distinct, and misses further points near the edges by about 1 meV.", "Each mass is that of one parabolic band with as many electrons and the same conductivity or Seebeck coefficient.", "The values without an axis are for grains of all orientations side by side.", "While one sign of carrier conducts, the coefficient depends on how the relaxation time changes with energy, and not on its length. The second set of values has scattering in proportion to the density of states, which in doped crystals missed measurements by more, nearly always falling short, and sometimes had the wrong sign.", "The highest power factor is sought among the dopings of 10¹⁷ to 10²¹ per cm³ that give the coefficient the carriers' own sign, and leave the Fermi level within 0.5 eV of the gap.", "Doping only moves the Fermi level in the static crystal's bands, which is crude at 10²¹ per cm³. Phonon drag and polarons are left out, and whether the crystal can be so doped or so heated isn't calculated.", "The remaining notes are on the crystal's structure and ground state.", "The gap in r²SCAN is typically 20 to 30% too narrow, by our tests."], "structure": {"cell": {"a": 4.161, "c": 13.18}, "sites": [["Sr", "4e", 0, 0, 0.3534], ["Te", "2a", 0, 0, 0], ["F", "4d", 0, 0.5, 0.25]], "relaxed_in": "r²SCAN", "starting_structure": "a calculated one, made by putting other elements into a structure from the Materials Project or the Crystallography Open Database and relaxing it with the learned potential PET-OMat"}, "values": {"net_doping_per_cm3": [1e+18, 1e+19, 1e+20, 1e+21], "seebeck_coefficient_microvolt_per_K": {"300 K": [-601, -405, -217, -57], "600 K": [-682, -484, -288, -104], "900 K": [-724, -526, -328, -138]}, "seebeck_coefficient_with_scattering_by_density_of_states_microvolt_per_K": {"300 K": [-478, -287, -148, -50], "600 K": [-630, -434, -249, -90], "900 K": [-691, -493, -299, -120]}, "seebeck_coefficient_by_axis_microvolt_per_K": {"a": {"300 K": [-606, -409, -220, -56], "600 K": [-683, -485, -288, -102], "900 K": [-724, -525, -328, -137]}, "c": {"300 K": [-564, -369, -191, -65], "600 K": [-673, -476, -283, -116], "900 K": [-730, -532, -336, -154]}}, "conductivity_over_relaxation_time_1e18_per_ohm_m_s": {"300 K": [0.024, 0.24, 2.3, 22], "600 K": [0.022, 0.22, 2.2, 22], "900 K": [0.022, 0.22, 2.2, 21]}, "conductivity_over_relaxation_time_by_axis_1e18_per_ohm_m_s": {"a": {"300 K": [0.032, 0.32, 3.1, 30], "600 K": [0.03, 0.3, 3.0, 29], "900 K": [0.03, 0.3, 3.0, 29]}, "c": {"300 K": [0.0085, 0.083, 0.71, 5.7], "600 K": [0.0065, 0.065, 0.63, 6.1], "900 K": [0.0063, 0.063, 0.62, 6.3]}}, "fermi_level_above_the_conduction_band_bottom_eV": {"300 K": [-0.1, -0.04, 0.02, 0.17], "600 K": [-0.27, -0.16, -0.03, 0.16], "900 K": [-0.46, -0.28, -0.1, 0.14]}, "conductivity_mass_in_electron_masses": {"300 K": [1.2, 1.2, 1.2, 1.3], "600 K": [1.3, 1.3, 1.3, 1.3], "900 K": [1.3, 1.3, 1.3, 1.3]}, "seebeck_mass_in_electron_masses": {"300 K": [2.3, 2.3, 2.4, 1.9], "600 K": [2.2, 2.2, 2.1, 1.9], "900 K": [2.0, 2.0, 2.0, 1.8]}, "highest_power_factor_over_relaxation_time_1e10_W_per_m_K2_s": {"300 K": 12, "600 K": 26, "900 K": 41}, "doping_at_that_power_factor_per_cm3": {"300 K": 2e+20, "600 K": 5e+20, "900 K": 8e+20}, "seebeck_coefficient_at_that_power_factor_microvolt_per_K": {"300 K": -156, "600 K": -161, "900 K": -159}, "gap_of_these_bands_eV": 2.79}, "ground_state": {"method": "r²SCAN", "program": "dft", "energy_above_hull_meV_per_atom": 16, "magnetic_order": "none"}, "notes_on_the_results": {"notes": ["The bands have a gap of 2.79 eV, against a gap of 2.83 eV without spin–orbit coupling.", "Within 0.3 eV of their bottom, the conduction bands have minima at the zone-boundary point k = (0, 0, 1) (one valley) and at the zone-boundary point k = (0.5, 0.5, 0) (2 valleys, 0.03 eV higher). Here k is in the reciprocal axes of the conventional cell. Valleys with a barrier of under 15 meV between them count as one."]}, "run_times": {"this_property": ["r²SCAN+SOC single point with band energies (5 atoms, 72 k-points, bands at 48 k-points): 18 s on 4 vCPUs (Intel Xeon).", "r²SCAN+SOC single point with band energies, 2 runs (5 atoms, 72 k-points): 20 s (bands at 150 k-points) and 21 s (bands at 247 k-points) on 16 vCPUs (Intel Xeon).", "BoltzTraP2, band interpolation and Boltzmann transport (5 atoms, 5 bands, 405 irreducible k-points): 5 s on 4 vCPUs (AMD EPYC).", "BoltzTraP2, band interpolation and search for valleys (5 atoms, 5 bands, 405 irreducible k-points): 4 s on 4 vCPUs (AMD EPYC).", "Together these used 13 vCPU-minutes."]}}